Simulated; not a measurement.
{"formula": "CaCuSi", "space_group": "P-6m2", "property": "optical response and colour of a metal", "method": {"name": "r²SCAN", "program": "dft", "known_error": "In our tests on 21 metals, its reflectance near 633 nm missed the measured one by 4 percentage points in the median, but by 19 to 28 in copper, TiN and AuAl₂, and in an earlier test by 38 in VN."}, "notes": ["The spectrum is that of independent particles, without local fields or spin–orbit coupling. The free electrons' damping isn't calculated, but taken as 0.1 eV. The transitions between bands are smeared by 0.1 eV, and their lifetimes, which would smooth peaks and dips, are left out.", "r²SCAN puts the filled d bands of Cu too high, so any transitions from them begin too low, in a true metal by some tenths of an eV.", "The lowest plasmon is taken as the first energy at which ε₁ rises through zero with an ε₂ under 2, or under 5 if that zero is sharp. The strongest peak of energy loss can lie far higher."], "caution": "The crystal's structure or ground state is in some doubt; see the notes after the results.", "structure": {"cell": {"a": 4.034, "c": 4.262}, "sites": [["Ca", "1a", 0, 0, 0], ["Cu", "1d", "1/3", "2/3", 0.5], ["Si", "1f", "2/3", "1/3", 0.5]], "relaxed_in": "r²SCAN", "starting_structure": "a calculated one from the Materials Project"}, "values": {"unscreened_plasma_energy_of_free_electrons_eV": 5.33, "least_unscreened_plasma_energy_over_polarisations_eV": 3.83, "polarisation_of_plasmon_and_onset": "across c", "lowest_plasmon_eV": 3.26, "interband_onset_eV": 0.61, "width_of_clear_window_above_plasmon_eV": 0.0, "reflectance_percent": {"450 nm": 60, "550 nm": 67, "633 nm": 58, "650 nm": 55}, "permittivity_at_633_nm": {"ε1": -7.4, "ε2": 15}, "interband_ε2": {"0.5 eV": 0.45, "0.75 eV": 6.2, "1 eV": 19, "1.25 eV": 20, "1.5 eV": 15, "2 eV": 13, "3 eV": 3.3, "5 eV": 6.7}, "plasmonic_quality_−ε1/ε2_at_633_nm": 0.49, "colour_CIELAB": {"L*": 85, "a*": -6, "b*": 4, "C*": 7}, "sunlight_absorbed_by_an_opaque_piece_percent": 40, "daylight_through_a_10_nm_film_percent": 31, "width_of_hyperbolic_range_eV": 0.17, "absorption_of_a_small_sphere_in_water_um2_per_um3": {"400 to 700 nm": 36, "700 to 1350 nm": 7.9}, "mean_interband_ε2_from_800_to_2500_nm": 13}, "ground_state": {"method": "r²SCAN", "program": "dft", "energy_above_hull_meV_per_atom": 14, "magnetic_order": "none"}, "notes_on_the_results": {"notes": ["A reflectance is a flat surface's at normal incidence, and the colour is that of its mirror reflection in daylight. They and ε are means over polarisations. The film is free-standing, and the sunlight is AM1.5G. The sphere is far smaller than the wavelength, and a value for a range is a mean over photon energy.", "The crystal is so anisotropic that the film is calculated from the whole tensor of ε, and not from its mean. The film's value is the daylight that passes through flat grains which are much wider than the wavelength, averaged over all their orientations, for unpolarised light that falls face on. A single crystal 10 nm thick would pass 27 to 36%, depending on its orientation. A film whose grains are far smaller than its thickness would pass 32%, by Bruggeman's effective medium. We haven't tested either model of the grains against a measured film, and grains of a size between them can give a value outside both.", "The free electrons' plasma energy is 5.33 eV (5.9 across c and 3.8 along c). The plasmon is given for light polarised across c, where the crystal conducts best. With the transitions between bands, the lowest plasmon lies at 3.26 eV, where that polarisation's ε₁ rises through zero and ε₂, with the free electrons' part, is 1.8. By axis, the lowest plasmons are: 3.26 eV across c and 1.19 eV along c.", "Up to 8 eV, the mean ε₂ of the transitions between bands has local peaks of 22 at 1.3 eV, 5.8 at 3.3 eV and 7.7 at 4.0 eV. For light polarised across c, the ε₂ of the transitions between bands first reaches 1 at 0.61 eV. It is over 1 at the plasmon, so no clear window, in which it would stay under 1, opens there.", "At 633 nm, by axis, ε is −17 + 21i across c and 11 + 3.5i along c. Depending on the polarisation, it reflects 72% across c and 31% along c, a contrast of 41 points.", "Between 0.5 and 5 eV, a small sphere of it in water absorbs with its most prominent peak at 2.96 eV, where its cross-section for each volume is 131 μm² per μm³ and ε is −3.3 + 1.6i for the polarisation that absorbs most. The sphere's plasmon needs ε₁ near −3.5 and a small ε₂.", "From 2.00 eV to 2.17 eV the crystal is hyperbolic: ε₁ is negative for one polarisation and positive for another, and in both larger in size than ε₂. The loss matters least at 2.12 eV, where ε is −17 + 11i across c and 15 + 9.4i along c. Its lower end is set by the negative ε₁, and just beyond it ε is −18 + 19i across c. Its upper end is set by the positive ε₁, and just beyond it ε is 13 + 13i along c.", "The remaining notes are on the crystal's structure and ground state.", "Another structure of this formula, one built by analogy with a form of CaCuSn, in space group Imm2, lies 12 meV per atom below the crystal."]}, "run_times": {"this_property": ["r²SCAN single point with independent-particle optics (3 atoms, 1,210 k-points, 41 bands, k·p interpolation between the k-points): 15 s on 4 vCPUs (AMD EPYC)."]}}